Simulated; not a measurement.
{"formula": "Ti4SnGeC2", "space_group": "P-6m2", "property": "relaxed structure and formation energy", "method": {"name": "r²SCAN", "program": "dft", "known_error": "On alloys and other crystals with few anions or none in our tests, it missed measured formation enthalpies by 0.05 eV per atom and volumes by 1.5% on average. Its competing phases and elements may have used any of our builds. Put on one zero, their energies agreed within 0.13 meV per atom in nine of ten, but about one magnetic run in fifty ended in another state."}, "notes": ["A learned potential took the relaxation's first steps, and DFT finished it. No distortion of lower symmetry was looked for, except any that an order of spins or orbitals brings, so the crystal may be unstable against one.", "The values with spin–orbit coupling rest on a further run, with no atom moved. All the others leave it out.", "The hull is built from a list of measured and predicted phases of these elements, in the same method. Most of those were relaxed by a learned potential and then loosely by DFT, which in a few left the potential's cell as it was.", "In our tests the cohesive energies of 22 transition metals missed by 0.4 eV per atom on average, and a compound carries its elements' errors in proportion.", "The states at the Fermi level are averaged over about 0.1 eV.", "A label such as Ti1 counts that element's sites, in the structure's order.", "Our list of phases has no other structure of this formula, so none was compared.", "r²SCAN puts grey tin, the reference for Sn, about 0.1 eV per atom too far below white tin, the metal (against the real difference in Mehl et al., arXiv:2010.07168). So a metal's formation energy can be about 0.1 eV too high for each Sn atom, as our fit to measured intermetallics also finds, with a wide scatter. That changes its energy above the hull only where elemental Sn is a competing phase."], "values": {"formation_energy_eV_per_atom": -0.839, "energy_above_hull_meV_per_atom": 11, "cohesive_energy_eV_per_atom": 5.98, "band_gap_eV": 0.0, "states_at_fermi_level_per_eV_per_atom": 0.4, "unenhanced_sommerfeld_coefficient_mJ_per_K2_per_mol_of_atoms": 0.94, "density_g_per_cm3": 6.0, "volume_Å3_per_atom": 14.09, "magnetic_order": "none", "formation_energy_with_spin_orbit_eV_per_atom": -0.839, "band_gap_with_spin_orbit_eV": 0.0, "states_at_fermi_level_with_spin_orbit_per_eV_per_atom": 0.4, "dimensions_of_bonding": 3, "is_polar": false, "nearest_neighbours_Å": {"Ti–C": 2.13, "Ti–Ge": 2.74, "Ti–Sn": 2.95}, "neighbours": {"Ti1": "3 C at 2.14 Å, 3 Ge at 2.74 Å and 9 Ti (3 at 2.90 and 6 at 3.13 Å)", "Ti2": "3 C at 2.13 Å, 9 Ti (3 at 2.90 and 6 at 3.13 Å) and 3 Sn at 2.95 Å", "Sn": "6 Ti at 2.95 Å and 6 Sn at 3.13 Å [anticuboctahedron]", "Ge": "6 Ti at 2.74 Å and 6 Ge at 3.13 Å [anticuboctahedron]", "C": "6 Ti (3 at 2.13 and 3 at 2.14 Å) [CTi₆ octahedron, angles 86 to 95°]"}, "lowest_mixture_of_other_formulas": [{"formula": "Ti3SnC2", "space_group": "P6_3/mmc", "share_of_atoms": 0.536, "formation_energy_eV_per_atom": -0.892, "structure_is_from": "the Materials Project"}, {"formula": "Ti5Ge3C", "space_group": "P6_3/mcm", "share_of_atoms": 0.321, "formation_energy_eV_per_atom": -0.842, "structure_is_by_analogy": true}, {"formula": "Ti3GeC2", "space_group": "P6_3/mmc", "share_of_atoms": 0.107, "formation_energy_eV_per_atom": -0.951, "structure_is_from": "the Materials Project"}, {"formula": "Sn", "share_of_atoms": 0.036}], "energy_above_that_mixture_meV_per_atom": 11}, "structure": {"cell": {"a": 3.126, "c": 13.319}, "sites": [["Ti", "2g", 0, 0, 0.3452], ["Ti", "2h", "1/3", "2/3", 0.1751], ["Sn", "1a", 0, 0, 0], ["Ge", "1d", "1/3", "2/3", 0.5], ["C", "2i", "2/3", "1/3", 0.2594]], "relaxed_in": "r²SCAN", "before_relaxation": {"source": "a calculated one from the Open Quantum Materials Database", "space_group": "P-6m2", "cell": {"a": 3.132, "c": 13.377}, "sites": [["Ti", "2g", 0, 0, 0.3446], ["Ti", "2h", "1/3", "2/3", 0.1749], ["Sn", "1a", 0, 0, 0], ["Ge", "1d", "1/3", "2/3", 0.5], ["C", "2i", "2/3", "1/3", 0.259]]}}, "notes_on_the_results": {"notes": ["Through its 3 C, each Ti shares edges with 3 Ti, and corners with 9 Ti (Ti–C–Ti 94 to 180°). That count leaves out Sn and Ge.", "The formation energy is relative to ω-Ti (lower in r²SCAN than its usual form), grey Sn, diamond Ge and graphite.", "No lower state came from starting with parallel spins."]}, "run_times": {"relaxation_and_ground_state": ["The learned potential PET-MAD, first guess at the structure, which DFT may not use (8 atoms): 12 s on 4 vCPUs (AMD EPYC).", "r²SCAN single point, 5 runs (8 atoms): from 8 s (363 k-points, light settings) to 19 s (1,024 k-points) on 4 vCPUs (AMD EPYC), summing to 69 s.", "r²SCAN relaxation (8 atoms, 432 k-points, 6 steps): 22 s on 4 vCPUs (AMD EPYC).", "r²SCAN relaxation (8 atoms, 1,024 k-points, 4 steps): 9 s on 16 vCPUs (AMD EPYC).", "r²SCAN single point with band energies (8 atoms, 507 k-points, bands at 164 k-points): 25 s on 4 vCPUs (AMD EPYC).", "r²SCAN single point with density of states (8 atoms, 243 k-points, 1,944-point k-mesh for the density of states): 24 s on 4 vCPUs (AMD EPYC).", "r²SCAN+SOC single point with density of states (8 atoms, 243 k-points, 1,944-point k-mesh for the density of states): 20 s on 16 vCPUs (AMD EPYC).", "Together these used 18 vCPU-minutes."]}}